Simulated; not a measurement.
{"formula": "Ca2ZnMnO5", "space_group": "Cmc2_1", "property": "a calculation that gave no result", "of": {"calculation": "magnetocrystalline anisotropy", "settings": {"functional": "r2SCAN", "self-consistent": false}}, "method": {"name": "magnetocrystalline anisotropy, for the crystal as relaxed in r²SCAN+U (U = 1.7 eV on Mn)", "program": "dft"}, "notes": ["The remaining notes are on the crystal's structure and ground state.", "In our tests on oxides, the gap in r²SCAN with a U missed measured ones by 0.5 eV on average, and was about as often too wide as too narrow.", "r²SCAN+U can choose the wrong magnetic order, or give one to a crystal that really has none."], "caution": "The crystal's structure or ground state is in some doubt; see the notes after the results.", "structure": {"cell": {"a": 3.092, "b": 13.151, "c": 10.286}, "sites": [["Ca", "4a", 0, 0.0853, 0], ["Ca", "4a", 0, 0.1344, 0.3587], ["Zn", "4a", 0, 0.4496, 0.2125], ["Mn", "4a", 0, 0.2263, 0.6311], ["O", "4a", 0, 0.0797, 0.6037], ["O", "4a", 0, 0.2637, 0.0067], ["O", "4a", 0, 0.2905, 0.2472], ["O", "4a", 0, 0.366, 0.6622], ["O", "4a", 0, 0.4978, 0.8813]], "relaxed_in": "r²SCAN+U (U = 1.7 eV on Mn)", "starting_structure": "a calculated one from the Alexandria database"}, "ground_state": {"method": "r²SCAN+U", "program": "dft", "energy_above_hull_meV_per_atom": 85, "magnetic_order": "ferromagnetic", "kind_of_order_is_decided_in_this_method": false}, "notes_on_the_results": {"notes": ["The anisotropy is not settled, since the spins' response to spin–orbit coupling comes out unstable in second variation. Self-consistent runs, which don't need that response, weren't made. An unstable response may be the method's fault, or the calculated collinear order may be no minimum.", "The remaining notes are on the crystal's structure and ground state.", "The magnetic order is undecided, since the lowest states are too close to rank with confidence.", "The gap depends on the order: in r²SCAN+U and on the same k-points, another state, with opposed spins and no net moment, has a gap that is 0.06 eV wider."]}, "run_times": {"this_calculation": ["r²SCAN single point with force-theorem magnetic anisotropy, stopped by an error, 3 runs (18 atoms, 81 k-points, spin-polarised): 40 to 59 s each on 16 vCPUs (AMD EPYC), summing to 2.5 min.", "r²SCAN single point (18 atoms, 81 k-points, spin-polarised): 53 s on 4 vCPUs (AMD EPYC).", "pymatgen, Ewald sums of magnetic dipoles: 1 s on 4 vCPUs (AMD EPYC).", "Together these used 43 vCPU-minutes."]}}